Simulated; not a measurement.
{"formula": "Zr4SiAs", "space_group": "P4/mcc", "property": "optical response and colour of a metal", "method": {"name": "r²SCAN", "program": "dft", "known_error": "In our tests on 21 metals, its reflectance near 633 nm missed the measured one by 4 percentage points in the median, but by 19 to 28 in copper, TiN and AuAl₂, and in an earlier test by 38 in VN."}, "notes": ["The spectrum is that of independent particles, without local fields or spin–orbit coupling. The free electrons' damping isn't calculated, but taken as 0.1 eV. The transitions between bands are smeared by 0.1 eV, and their lifetimes, which would smooth peaks and dips, are left out.", "A reflectance is a flat surface's at normal incidence, and the colour is that of its mirror reflection in daylight. They and ε are means over polarisations. The film is free-standing and has that mean ε, and the sunlight is AM1.5G. The sphere is far smaller than the wavelength, and a value for a range is a mean over photon energy.", "The lowest plasmon is taken as the first energy at which ε₁ rises through zero with an ε₂ under 2, or under 5 if that zero is sharp. The strongest peak of energy loss can lie far higher. Over 8 eV ε₁ often grazes zero, so the plasmon can be many eV wide, and another zero could have counted. Its energy hasn't been tested against measurement."], "structure": {"cell": {"a": 6.591, "c": 5.408}, "sites": [["Zr", "8m", 0.1554, 0.3394, 0], ["Si", "2a", 0, 0, 0.25], ["As", "2c", 0.5, 0.5, 0.25]], "relaxed_in": "r²SCAN", "starting_structure": "a calculated one from the Alexandria database"}, "values": {"unscreened_plasma_energy_of_free_electrons_eV": 3.35, "least_unscreened_plasma_energy_over_polarisations_eV": 1.95, "polarisation_of_plasmon_and_onset": "along c", "lowest_plasmon_eV": 17.8, "interband_onset_eV": null, "reflectance_percent": {"450 nm": 49, "550 nm": 51, "633 nm": 56, "650 nm": 56}, "permittivity_at_633_nm": {"ε1": 0.47, "ε2": 22}, "interband_ε2": {"0.5 eV": 51, "0.75 eV": 37, "1 eV": 33, "1.25 eV": 31, "1.5 eV": 24, "2 eV": 21, "3 eV": 15, "5 eV": 11}, "colour_CIELAB": {"L*": 77, "a*": 3, "b*": 3, "C*": 5}, "sunlight_absorbed_by_an_opaque_piece_percent": 44, "daylight_through_a_10_nm_film_percent": 24, "width_of_hyperbolic_range_eV": 0.0, "absorption_of_a_small_sphere_in_water_um2_per_um3": {"400 to 700 nm": 14, "700 to 1350 nm": 4.4}, "mean_interband_ε2_from_800_to_2500_nm": 34}, "ground_state": {"method": "r²SCAN", "program": "dft", "energy_above_hull_meV_per_atom": 16, "magnetic_order": "none"}, "notes_on_the_results": {"notes": ["The free electrons' plasma energy is 3.35 eV (1.9 across c and 5.1 along c). The plasmon is given for light polarised along c, where the crystal conducts best. That polarisation's ε₁ first rises through zero at 2.40 eV, but with an ε₂ of 12 that is too damped to count as a plasmon. The lowest zero that is sharp, or has little loss, is the plasmon at 17.80 eV.", "For light polarised along c, the ε₂ of the transitions between bands is already over 1 at 0.3 eV, the lowest energy that is looked at, so no onset is given. A clear window, in which it stays under 1 just above the plasmon, is looked for only where the plasmon lies under 5 eV.", "At 633 nm, by axis, ε is 3.7 + 24i across c and −6.0 + 18i along c. Depending on the polarisation, it reflects 54% across c and 59% along c, a contrast of 5 points.", "The absorption of a small sphere of it in water has no strong, clear peak between 0.5 and 5 eV, but rises to 42 μm² per μm³ by 5 eV. The sphere's plasmon needs ε₁ near −3.5 and a small ε₂.", "From 0.3 eV, the lowest energy that is looked at, to 2.40 eV, ε₁ is negative for one polarisation and positive for another, and that is the widest of several such stretches. But to count as hyperbolic it has to be larger in size than ε₂ in both, and no such range is 0.05 eV wide. Within that stretch it comes nearest at 1.26 eV, where ε is 13 + 29i across c and −17 + 36i along c."]}, "run_times": {"this_property": ["r²SCAN single point with independent-particle optics (12 atoms, 250 k-points, 108 empty bands, k·p interpolation between the k-points): 32 min on 4 vCPUs (AMD EPYC)."]}}